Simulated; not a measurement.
{"formula": "BaU4O10", "space_group": "I4/mmm", "property": "relaxed structure and formation energy", "method": {"name": "r²SCAN+U (U = 1 eV on uranium)", "program": "dft", "known_error": "On oxides and halides of Ce and uranium in our tests, it missed measured formation enthalpies by 0.04 eV per atom on average. Its competing phases and elements may have used any of our builds. Put on one zero, their energies agreed within 0.13 meV per atom in nine of ten, but about one magnetic run in fifty ended in another state."}, "notes": ["A learned potential took the relaxation's first steps, and DFT finished it. No distortion of lower symmetry was looked for, except any that an order of spins or orbitals brings, so the crystal may be unstable against one.", "The values with spin–orbit coupling rest on a further run, with no atom moved and the spins started along c. All the others leave it out.", "The hull is built from a list of measured and predicted phases of these elements, in the same method. Most of those were relaxed by a learned potential and then loosely by DFT, which in a few left the potential's cell as it was.", "The energies of the metals with a U, and of O₂, F₂ and Cl₂, each have a shift that is fitted to measured formation enthalpies.", "The states at the Fermi level are averaged over about 0.1 eV.", "A label such as U1 counts that element's sites, in the structure's order.", "The formation energy is relative to bcc Ba, uranium's fitted energy and O₂'s fitted energy.", "Our list of phases has no other structure of this formula, so none was compared.", "The moments on uranium are the spins alone, without the orbital moment, which opposes the spin and is usually as large or larger. The real moments on uranium, and their order, may be quite different, or they may vanish.", "Uranium has no stable isotope, so this crystal is radioactive.", "The formation energy isn't corrected for spin–orbit coupling.", "r²SCAN+U can choose the wrong magnetic order, or give one to a crystal that really has none."], "caution": "Some of these results are doubtful; see the notes after them.", "structure": {"cell": {"a": 3.839, "c": 28.591}, "sites": [["Ba", "2a", 0, 0, 0], ["U", "4e", 0, 0, 0.2015], ["U", "4e", 0, 0, 0.3966], ["O", "4d", 0, 0.5, 0.25], ["O", "8g", 0, 0.5, 0.0652], ["O", "8g", 0, 0.5, 0.1555]], "relaxed_in": "r²SCAN+U (U = 1 eV on uranium)", "before_relaxation": {"source": "a calculated one from the Alexandria database", "space_group": "I4/mmm", "cell": {"a": 3.828, "c": 28.644}, "sites": [["Ba", "2a", 0, 0, 0], ["U", "4e", 0, 0, 0.2019], ["U", "4e", 0, 0, 0.3957], ["O", "4d", 0, 0.5, 0.25], ["O", "8g", 0, 0.5, 0.0661], ["O", "8g", 0, 0.5, 0.1573]]}}, "values": {"formation_energy_eV_per_atom": -3.504, "energy_above_hull_meV_per_atom": 91, "band_gap_eV": 0.0, "states_at_fermi_level_per_eV_per_atom": 0.2, "unenhanced_sommerfeld_coefficient_mJ_per_K2_per_mol_of_atoms": 0.48, "density_g_per_cm3": 9.85, "volume_Å3_per_atom": 14.04, "magnetic_order": "ferromagnetic", "kind_of_order_is_decided_in_this_method": false, "net_moment_μB_per_formula_unit": 6.0, "band_gap_with_spin_orbit_eV": 0.0, "states_at_fermi_level_with_spin_orbit_per_eV_per_atom": 0.23, "dimensions_of_bonding": 3, "is_polar": false, "nearest_neighbours_Å": {"U–O": 2.21, "Ba–O": 2.68}, "neighbours": {"Ba": "8 O at 2.68 Å [distorted BaO₈ cube]", "U1": "8 O (4 at 2.33 and 4 at 2.37 Å) [UO₈ cube]", "U2": "8 O (4 at 2.21 and 4 at 2.43 Å) [UO₈ cube]", "O1": "4 U at 2.37 Å", "O2": "2 U at 2.21 Å (121° apart) and 2 Ba at 2.68 Å", "O3": "4 U (2 at 2.33 and 2 at 2.43 Å)"}, "shortest_distances_of_other_pairs_Å": {"Ba–Ba": 3.84, "U–U": 3.84}, "lowest_mixture_of_other_formulas": [{"formula": "UO2", "space_group": "Cmce", "share_of_atoms": 0.4, "formation_energy_eV_per_atom": -3.696, "structure_is_from": "our own calculations"}, {"formula": "BaU4O11", "space_group": "P6_322", "share_of_atoms": 0.356, "formation_energy_eV_per_atom": -3.521, "structure_is_by_analogy": true}, {"formula": "Ba2U2O7", "space_group": "Imma", "share_of_atoms": 0.244, "formation_energy_eV_per_atom": -3.538, "structure_is_from": "the Materials Project"}], "energy_above_that_mixture_meV_per_atom": 91}, "notes_on_the_results": {"notes": ["Through its 8 O, Ba shares edges with 4 Ba and 8 U. Through its 8 O, U1 shares edges with 12 U. Through its 8 O, U2 shares edges with 4 Ba and 8 U.", "The relaxed crystal is itself among the listed phases, one from Alexandria.", "The magnetic order is undecided, since a further order might lie lower by a rougher run, and the search that included it couldn't be completed.", "Occupations of the f shells' natural orbitals, out of 1 for each spin, with U = 1 eV on uranium: U1, majority 0.97, 0.85, 0.16, 0.10, 0.08, 0.05 × 2 and minority 0.14, 0.06 × 2, 0.05, 0.04 × 3; U2, majority 0.98, 0.32, 0.19, 0.14, 0.13, 0.08 × 2 and minority 0.17, 0.10 × 2, 0.09, 0.07 × 2, 0.05. These 5f orbitals are found without spin–orbit coupling, which would mix them, so the real states are combinations of them.", "The electrons with a U may settle in several states, and this is the lowest that a search found in this cell. The orbitals with a U have less symmetry than the starting structure, and the atoms were free to follow.", "The crystal comes out as a metal with its U, which suits insulators: a U favours moments, and an order of charges or orbitals that would open a gap can be missed."]}, "run_times": {"relaxation_and_ground_state": ["The learned potential PET-OMat, first guess at the structure, which DFT may not use (15 atoms): 9 s on 4 vCPUs (Intel Xeon).", "r²SCAN+U single point, 17 runs (15 atoms): from 77 s (25 k-points, spin-polarised, light settings) to 5.9 min (81 k-points, spin-polarised, light settings) on 4 vCPUs (Intel Xeon), summing to 50 min.", "r²SCAN+U single point, 13 runs (spin-polarised, light settings): from 50 s to 12 min (both of those: 30 atoms, 60 k-points) on 16 vCPUs, summing to 40 min.", "r²SCAN+U single point (60 atoms, 128 k-points, spin-polarised, light settings): 2.9 h on 32 vCPUs (Intel Xeon).", "r²SCAN+U search for the lowest filling of the orbitals, 2 runs (15 atoms, spin-polarised, light settings): 81 s (15 k-points) and 21 min (25 k-points) on 4 vCPUs (Intel Xeon).", "r²SCAN+U relaxation, 9 runs (spin-polarised): from 3.1 min (15 atoms, 200 k-points, 5 steps) to 95 min (15 atoms, 960 k-points, 9 steps) on 16 vCPUs, summing to 4.0 h.", "r²SCAN+U relaxation, 6 runs (30 atoms, spin-polarised): from 37 min (384 k-points, 2 steps) to 87 min (100 k-points, 14 steps) on 32 vCPUs (Intel Xeon), summing to 6.3 h.", "r²SCAN+U single point, with its SCF unconverged (30 atoms, 60 k-points, spin-polarised, light settings): 3.5 min on 16 vCPUs (AMD EPYC).", "r²SCAN+U single point, with its SCF unconverged, 3 runs (60 atoms, spin-polarised): from 39 min (128 k-points, light settings) to 2.3 h (240 k-points) on 32 vCPUs (Intel Xeon), summing to 3.9 h.", "r²SCAN+U relaxation, with its SCF unconverged, 7 runs (spin-polarised): from 3.2 min (30 atoms, 100 k-points) to 37 min (30 atoms, 480 k-points) on 16 vCPUs, summing to 2.0 h.", "r²SCAN+U relaxation, unfinished (60 atoms, 56 k-points, spin-polarised): 5.0 h on 32 vCPUs (Intel Xeon).", "r²SCAN+U single point, out of memory (60 atoms, 240 k-points, spin-polarised): 5 s on 32 vCPUs (Intel Xeon).", "r²SCAN+U single point with band energies, 2 runs (15 atoms, 768 k-points, spin-polarised): 8.3 min (bands at 17 k-points) and 8.7 min (bands at 200 k-points) on 16 vCPUs (Intel Xeon).", "r²SCAN+U single point with density of states (15 atoms, 81 k-points, 648-point k-mesh for the density of states, spin-polarised): 2.7 min on 16 vCPUs (Intel Xeon).", "r²SCAN+U+SOC single point with density of states (15 atoms, 81 k-points, 648-point k-mesh for the density of states): 7.7 min on 16 vCPUs (Intel Xeon).", "Together these used 700 vCPU-hours."]}}